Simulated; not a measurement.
{"formula": "ZrCoAl", "space_group": "Pnma", "property": "magnetic ground state among collinear orders", "method": {"name": "r²SCAN", "program": "dft", "known_error": "On metals of V to Ni other than oxides and halides in our tests, it told rightly whether a magnet has a net moment or is an antiferromagnet in 82 of 96, made strong magnets' net moments 14% too large on average, and gave moments to 13 of 22 that have no magnetic order. Its competing phases and elements may have used any of our builds. Put on one zero, their energies agreed within 0.13 meV per atom in nine of ten, but about one magnetic run in fifty ended in another state."}, "notes": ["r²SCAN puts the magnetic metals Cr, Fe and Co too low in energy beside many of their compounds, so one that has been made can seem unstable, most of all where that element is among its competing phases."], "values": {"magnetic_order": "none", "kind_of_order_is_decided_in_this_method": true, "net_moment_μB_per_formula_unit": 0.0}, "structure": {"cell": {"a": 6.229, "b": 4.078, "c": 7.368}, "sites": [["Zr", "4c", 0.029, 0.25, 0.1759], ["Co", "4c", 0.2478, 0.25, 0.8847], ["Al", "4c", 0.1393, 0.25, 0.5606]], "relaxed_in": "r²SCAN", "starting_structure": "a calculated one from the Open Quantum Materials Database"}, "ground_state": {"method": "r²SCAN", "program": "dft", "energy_above_hull_meV_per_atom": 43}, "notes_on_the_results": {"notes": ["Another structure of this formula, one built by analogy with a form of ZrCoGa, in space group P-62m, lies 32 meV per atom below the crystal.", "No lower state came from starting with parallel or opposed spins."]}}